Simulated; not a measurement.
{"formula": "Ba3Pd4Au4", "space_group": "I-43m", "property": "plasma frequency and Fermi velocity", "method": {"name": "r²SCAN", "program": "The DFT code and BoltzTraP2 26.3.1", "known_error": "In our tests on 28 metals, its plasma frequencies missed the measured ones by 13% in the median and were mostly too high, most of all in the magnets Fe and FeSn, at 1.7 and 2.6 times the measured."}, "notes": ["BoltzTraP2 interpolated the bands from 195 irreducible k-points. The sums over the Fermi surface are at 300 K, without spin–orbit coupling. The plasma frequency is Drude's, unscreened. All electrons are taken to have one mean free path λ, which isn't calculated. Correlations that make electrons heavier are left out."], "caution": "Some of these results are doubtful; see the notes after them.", "structure": {"cell": {"a": 8.216}, "sites": [["Ba", "6b", 0, 0.5, 0.5], ["Pd", "8c", 0.1187, 0.1187, 0.1187], ["Au", "8c", 0.3019, 0.3019, 0.3019]], "relaxed_in": "r²SCAN", "starting_structure": "a calculated one from the Alexandria database"}, "values": {"plasma_frequency_eV": 1.46, "rms_fermi_velocity_1e5_m_per_s": 3.7, "resistivity_times_mean_free_path_1e-16_ohm_m2": 101}, "ground_state": {"method": "r²SCAN", "program": "dft", "energy_above_hull_meV_per_atom": 62, "magnetic_order": "none"}, "notes_on_the_results": {"notes": ["On their own k-mesh, these sums have 0.15 states per eV and atom at the Fermi level.", "In this method it has few carriers, whose number rests on a slight overlap of the bands, so these figures are only rough."]}, "run_times": {"this_property": ["r²SCAN single point with band energies, 2 runs (11 atoms, 6×6×6 k-mesh): 62 s (bands at 20 k-points) and 79 s (bands at 35 k-points) on 4 vCPUs (Intel Xeon).", "r²SCAN single point with band energies, 5 runs (11 atoms, 6×6×6 k-mesh): from 30 s (bands at 84 k-points) to 53 s (bands at 320 k-points) on 16 vCPUs (Intel Xeon), summing to 3.5 min.", "BoltzTraP2, band interpolation and Boltzmann transport, 4 runs (11 atoms, 4 bands): from 3 s (20 irreducible k-points) to 4 s (195 irreducible k-points) on 4 vCPUs (AMD EPYC), summing to 13 s.", "Together these used 65 vCPU-minutes."]}}